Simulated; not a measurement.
{"material": "P6₃/mmc Cr₂AlC(0001) on C2/c Pd₅B₂(100)", "family": "joints between two conductors", "design": {"substrate": "Pd5B2", "film": "Cr2AlC", "fit": 1}, "method": "One abrupt interface between two stoichiometric slabs in vacuum, at 0 K, with the film strained to the substrate. Indices are on the axes of each space group's standard setting. Each crystal was relaxed beforehand in r²SCAN+rVV10 in VASP. The learned potential PET-MAD ranked its faces and endings, and with D3 chose the arrangement, and but for magnetic metals and some other magnets set the film's thinning and inner displacements and each slab's far face, which DFT holds as they are. r²SCAN+rVV10 in our DFT code (PAW, 480 eV, dipole correction) relaxed up to 6 Å on each side of the interface, and the same atoms of each slab alone, for up to three pairs of endings. The values are those of the pair with the highest work of separation less the cost of its two cuts, which is the potential's less what the bare slabs gain in DFT.", "check_against_measurements": {"summary": "The works were compared with published values for 30 pairs. The 6 pairs of solid elements, whose values rest on estimated surface energies, were 0.27 J/m² off (root mean square), but the 24 of a metal on a carbide, nitride or boride, mostly measured as liquid drops and then raised by 28% (the median by which the solid metals' calculated surface energies exceed their liquids' measured surface tensions), were 1.3 J/m² too high on average, and their differences hardly beat predicting none (1.15 against 1.26 J/m²). The work functions of 41 faces, nearly all of elements, were 0.31 eV off, and 0.11 eV too low on average. Works between other compounds, and the distance, are unchecked. About a fifth of the library was added after this comparison: most of its magnets, ordered alloys and semimetals, every crystal of over 24 atoms, and those with Pr, Nd or a noble gas.", "properties": {"work of separation": {"bar": "missed, with an error in a change of 1.18 J/m², against a bar of 0.45 and 1.44 for predicting no change", "least_change_taken_as_resolved": "1.45 J/m²"}, "contact potential": {"bar": "missed, with an error in a change of 0.41 eV, against a bar of 0.30 and 0.82 for predicting no change", "least_change_taken_as_resolved": "0.45 eV"}}}, "warnings": ["Cr₂AlC is taken to have no magnetic order, and so has no spin here, whether or not r²SCAN would give it a moment.", "Nothing tests how far the two crystals would react in time, or whether this interface could be grown. Other faces, endings or oxygen contents can give very different values."], "caution": "Some of these results are doubtful; see the notes after them.", "substrate": {"formula": "Pd5B2", "space_group": "C2/c", "lattice_lengths_A": [12.818, 4.963, 5.477], "face": "(100)", "cells_in_the_ending": 1, "outer_planes_before_relaxing": "Pd₂, Pd₂B₂ at 1.3 Å, Pd₂ at 2.7 Å", "on_the_relaxed_bare_face": "each element's outermost atom lies at a depth of 0.0 Å for Pd and 1.5 Å for B", "bare_work_function_eV": 4.91}, "film": {"formula": "Cr2AlC", "space_group": "P6_3/mmc", "lattice_lengths_A": [2.824, 2.824, 12.603], "face": "(0001)", "cells_in_the_ending": 1, "outer_planes_before_relaxing": "Al, Cr at 2.1 Å", "on_the_relaxed_bare_face": "each element's outermost atom lies at a depth of 0.0 Å for Al, 2.1 Å for Cr and 3.2 Å for C", "note": "The lattice lengths are the unstrained crystal's, and the bare levels the strained film's.", "bare_work_function_eV": 4.53}, "fit": "4 cells of Cr₂AlC(0001) on 1 of Pd₅B₂(100), with [1-100] along [010], in 27.2 Å² and 60 atoms; the film is strained by +1.5% and −3.0% in the plane and +0.4% along its normal", "values": {"work_of_separation_J_per_m2": 4.43, "shortest_distance_across_A": 2.48, "contact_potential_eV": -0.38}, "standard_errors": {"work_of_separation_J_per_m2": 0.02, "contact_potential_eV": 0.14, "shortest_distance_across_A": 0.15}, "definitions": {"work_of_separation_J_per_m2": "The energy to part the interface into two relaxed slabs, with the film still strained.", "shortest_distance_across_A": "The shortest distance between an atom of the substrate and one of the film.", "contact_potential_eV": "The film's work function less the substrate's, on the bare faces that join.", "standard_errors": "Rough allowances for tied endings, a field in a slab, charge in r²SCAN's bands or a semimetal's gap on the k-mesh. They aren't statistical, and leave out the method's own error."}, "search": ["the learned potential PET-MAD, with D3's dispersion, relaxed 48 placings of 6 pairs of endings, and has a work of separation of 4.54 J/m² for this one", "Pd₅B₂ ends, before relaxing and in one cell of its face, in Pd₂, Pd₂B₂ at 1.3 Å, Pd₂ at 2.7 Å", "Cr₂AlC ends, before relaxing and in one cell of its face, in Al, Cr at 2.1 Å"], "other_endings": ["in the same DFT with Pd₅B₂ ending in Pd₂B₂, Pd₂ at 1.5 Å, Pd₂ at 2.4 Å and Cr₂AlC ending in Cr, C at 1.1 Å, Cr at 2.1 Å, which ranks 0.04 J/m² behind: contact potential −0.10 eV and work of separation 4.44 J/m², with a bare work function of 4.85 eV for Pd₅B₂, a bare work function of 4.75 eV for Cr₂AlC and Cr–B nearest across (its joined cell's furthest atom, of B, moved 0.43 Å)", "in the same DFT with Pd₅B₂ ending in Pd₂, Pd₂B₂ at 1.4 Å, Pd₂ at 2.7 Å, which ranks 0.08 J/m² behind: contact potential −0.35 eV and work of separation 4.40 J/m², with a bare work function of 4.88 eV for Pd₅B₂ and Al–Pd nearest across (its joined cell's furthest atom, of Pd, moved 1.18 Å)", "another pair of endings ties with the first, in this ranking or in the potential's alone, so its values could have come first"], "bonding": "shortest distance across 2.48 Å (Al–Pd, the film's atom first); contacts within 1.17 times their covalent radii and 0.7 Å of both atoms' shortest: Al–Pd 44.1 per nm² at 2.48–2.85 Å", "structure": {"cell_A": [[4.963, 0.0, 0.0], [0.0, 5.477, 0.0], [0.0, 0.0, 38.4]], "symbols": "Pd Pd B B Pd Pd Pd Pd B B Pd Pd Pd Pd Pd Pd B B Pd Pd Pd Pd B B Pd Pd Pd Pd Cr C Cr Al Cr C Cr Al Cr C Cr Al Cr C Cr Al Cr C Cr Al Cr C Cr Al Cr C Cr Al Cr C Cr Al", "substrate_atoms": 28, "positions_from_the_learned_potential_A": [[3.02, 1.75, 7.4], [1.93, 4.48, 7.4], [3.75, 3.63, 7.86], [1.2, 0.89, 7.86], [4.55, 5.33, 8.68], [0.41, 2.59, 8.68], [2.89, 3.37, 9.84], [2.07, 0.63, 9.84], [3.49, 4.94, 11.12], [1.47, 2.2, 11.13], [4.49, 1.37, 11.24], [0.47, 4.11, 11.24], [2.13, 0.57, 12.51], [2.83, 3.31, 12.51], [0.39, 2.56, 13.56], [4.57, 5.3, 13.56], [1.46, 4.37, 13.93], [3.5, 1.63, 13.93], [2.42, 0.19, 15.27], [2.54, 2.92, 15.27], [0.09, 4.24, 16.03], [4.86, 1.5, 16.03], [1.29, 0.24, 16.98], [3.66, 2.98, 16.97], [2.46, 1.59, 18.14], [2.46, 4.32, 18.13], [4.9, 0.18, 18.55], [0.02, 2.92, 18.57], [2.51, 4.3, 31.0], [0.87, 4.3, 29.97], [1.71, 0.19, 28.87], [2.55, 4.29, 26.76], [1.71, 0.19, 24.65], [0.87, 4.3, 23.58], [2.5, 4.3, 22.48], [1.68, 0.19, 20.37], [2.51, 1.56, 31.0], [0.87, 1.56, 29.97], [1.71, 2.93, 28.87], [2.55, 1.55, 26.76], [1.71, 2.93, 24.65], [0.87, 1.56, 23.58], [2.51, 1.56, 22.48], [1.72, 2.93, 20.39], [0.03, 0.19, 31.0], [3.35, 0.19, 29.97], [4.19, 1.56, 28.87], [0.07, 0.19, 26.76], [4.18, 1.56, 24.65], [3.35, 0.19, 23.57], [0.03, 0.19, 22.5], [4.13, 1.56, 20.45], [0.03, 2.93, 31.0], [3.35, 2.93, 29.97], [4.19, 4.3, 28.87], [0.07, 2.92, 26.76], [4.18, 4.3, 24.65], [3.35, 2.93, 23.57], [0.03, 2.93, 22.5], [4.13, 4.29, 20.45]], "relaxed_positions_A": [[3.02, 1.75, 7.4], [1.93, 4.48, 7.4], [3.75, 3.63, 7.86], [1.2, 0.89, 7.86], [4.55, 5.33, 8.68], [0.41, 2.59, 8.68], [2.89, 3.37, 9.84], [2.07, 0.63, 9.84], [3.49, 4.94, 11.12], [1.47, 2.2, 11.13], [4.49, 1.37, 11.24], [0.47, 4.11, 11.24], [2.13, 0.57, 12.51], [2.83, 3.31, 12.51], [0.38, 2.55, 13.56], [4.58, 5.29, 13.56], [1.46, 4.37, 13.94], [3.51, 1.62, 13.94], [2.42, 0.19, 15.27], [2.54, 2.93, 15.27], [0.11, 4.24, 16.04], [4.86, 1.5, 16.04], [1.3, 0.22, 17.0], [3.67, 2.96, 16.99], [2.47, 1.57, 18.16], [2.47, 4.3, 18.15], [4.92, 0.19, 18.58], [0.01, 2.93, 18.61], [2.51, 4.3, 30.99], [0.87, 4.3, 29.96], [1.71, 0.19, 28.85], [2.54, 4.3, 26.75], [1.69, 0.19, 24.66], [0.86, 4.3, 23.59], [2.5, 4.3, 22.51], [1.68, 0.19, 20.4], [2.51, 1.56, 30.99], [0.87, 1.56, 29.96], [1.71, 2.93, 28.85], [2.54, 1.56, 26.75], [1.69, 2.93, 24.66], [0.86, 1.56, 23.59], [2.51, 1.56, 22.5], [1.71, 2.93, 20.42], [0.03, 0.19, 30.99], [3.35, 0.19, 29.96], [4.19, 1.56, 28.85], [0.06, 0.19, 26.75], [4.17, 1.56, 24.66], [3.34, 0.19, 23.58], [0.03, 0.19, 22.52], [4.11, 1.56, 20.49], [0.03, 2.93, 30.99], [3.35, 2.93, 29.96], [4.19, 4.3, 28.85], [0.06, 2.93, 26.75], [4.17, 4.3, 24.66], [3.34, 2.93, 23.58], [0.03, 2.93, 22.52], [4.11, 4.3, 20.49]], "largest_force_eV_per_A": 0.012}, "notes_on_the_results": {"warnings": ["The joined cell has rearranged, moving an atom of Pd in Pd₅B₂ by 1.3 Å, and another search could end elsewhere.", "Alone, the slab of Pd₅B₂ has rearranged, moving an atom of Pd by 1.2 Å, much as in the joined cell. Its bare levels are that slab's, and the work is measured against it."]}, "run_times": ["structure search with the learned potential PET-MAD and D3 (60 atoms): 102 s on 16 vCPUs (Intel Xeon).", "r²SCAN+rVV10 relaxation of a slab in our DFT code, 8 runs (28 to 60 atoms): 22 to 203 s each on 16 vCPUs (AMD EPYC).", "r²SCAN+rVV10 single point of a slab in our DFT code, 8 runs (28 to 60 atoms): 13 to 166 s each on 16 vCPUs (AMD EPYC, Intel Xeon)."]}